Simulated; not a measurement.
{"formula": "TlMgNpCl6", "space_group": "P-31c", "property": "Mössbauer parameters", "of": {"nucleus": "237Np"}, "method": {"name": "r²SCAN", "program": "dft", "known_error": "In our tests its isomer shifts missed 6 measured ones by 6 mm/s on average, of a range of 92."}, "notes": ["The parameters are for atoms at rest. They are calculated with harder PAW data than usual. Velocities are for the γ ray of 59.54 keV. They are calculated without the U, on the structure and in the magnetic order that r²SCAN+U gave. The coupling is eQVzz, for the ground level's tabulated quadrupole moment Q of +3886 mb (Stone, IAEA, INDC(NDS)-0833, 2021).", "The isomer shift is against NpAl₂, from the density at the nucleus by a straight line that is fitted to the measured shifts of 6 sites. So few sites, of which only one is in a metal, make the known error itself unsure. The one of Np(VI) was missed by 16 mm/s when it was left out of the fit. We haven't compared this nucleus's calculated couplings with measured ones.", "Spin–orbit coupling is left out, which can move the gradients at and beside Tl and Np. In our tests it moved some heavy elements' by next to nothing, and Bi's in Bi₂Se₃ by over half.", "The gradients are those of the magnetic state, whose order, uneven filling of the orbitals or slight distortion can give a site a gradient or an asymmetry that the structure's symmetry forbids.", "The remaining notes are on the crystal's structure and ground state.", "The ground state's moments on neptunium are the spins alone, without the orbital moments that spin–orbit coupling brings. The real moments on neptunium, and their order, may be quite different, or they may vanish.", "With spin–orbit coupling a gap in r²SCAN+U is usually too narrow, so it needn't be nearer the real one than the gap without.", "r²SCAN+U can choose the wrong magnetic order, or give one to a crystal that really has none."], "caution": "The crystal's structure or ground state is in some doubt; see the notes after the results.", "structure": {"cell": {"a": 6.953, "c": 13.541}, "sites": [["Tl", "2b", 0, 0, 0], ["Mg", "2c", "1/3", "2/3", 0.25], ["Np", "2d", "2/3", "1/3", 0.25], ["Cl", "12i", 0.0267, 0.3831, 0.1425]], "relaxed_in": "r²SCAN+U (U = 1 eV on Np)", "starting_structure": "a calculated one from the Alexandria database"}, "values": {"sites": {"Np": {"isomer_shift_mm_per_s": 29, "quadrupole_coupling_mm_per_s": null}}}, "ground_state": {"method": "r²SCAN+U", "program": "dft", "energy_above_hull_meV_per_atom": 55, "magnetic_order": "ferromagnetic", "kind_of_order_is_decided_in_this_method": false}, "notes_on_the_results": {"notes": ["At Np the calculation gives a quadrupole coupling eQVzz of +34.36 mm/s, from Vzz = +17.6 along c and η = 0, with Vzz in 10²¹ V/m².", "No quadrupole coupling is given as a value, since the f shell may be partly filled, and this calculation can't be relied on for which of its orbitals are filled.", "No hyperfine field is given, since at Np it usually comes mostly from the 5f electrons' orbital moment, which needs spin–orbit coupling.", "The remaining notes are on the crystal's structure and ground state.", "The magnetic order is undecided, since the lowest states are too close to rank with confidence.", "The electrons with a U may settle in several states, and this is the lowest that a search found in this cell."]}, "run_times": {"this_property": ["r²SCAN single point (18 atoms, 32 k-points, spin-polarised): 56 s on 4 vCPUs (Intel Xeon).", "r²SCAN single point (18 atoms, 75 k-points, spin-polarised): 31 s on 16 vCPUs (Intel Xeon).", "r²SCAN single point with electric field gradients (18 atoms, 75 k-points, spin-polarised, 800 eV cutoff): 31 s on 16 vCPUs (AMD EPYC).", "Together these used 20 vCPU-minutes."]}}